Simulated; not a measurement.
{"formula": "SrV2O6", "space_group": "P-31m", "property": "band gap", "method": {"name": "HSE06, without phonons or spin–orbit coupling, but for the values that name the coupling", "program": "dft", "known_error": "In our tests on 25 oxides of early transition metals to which it gave 2 to 4 eV, HSE06 missed the measured gap, mostly an edge of absorption, by 0.4 eV on average, and was usually too wide."}, "notes": ["HSE06's band edges were sought on its k-mesh, at points where the ground state's bands lie at or near their edges, and where its own levels pointed to a narrower gap. So a place that symmetry doesn't fix is usually taken from those bands, and is only rough.", "Coordinates of k are in the reciprocal axes of the conventional cell."], "structure": {"cell": {"a": 4.973, "c": 5.33}, "sites": [["Sr", "1a", 0, 0, 0], ["V", "2d", "1/3", "2/3", 0.5], ["O", "6k", 0.3969, 0, 0.2993]], "relaxed_in": "r²SCAN", "starting_structure": "a calculated one from the Open Quantum Materials Database"}, "values": {"band_gap_eV": 2.99, "gap_type": "indirect", "valence_top_at": "Γ", "conduction_bottom_at": "near k = (0.67, −0.33, 0.33)", "least_direct_gap_eV": 3.06, "least_direct_gap_at": "near k = (0.67, −0.33, 0.09)", "band_gap_with_spin_orbit_eV": 2.98}, "ground_state": {"method": "r²SCAN", "program": "dft", "energy_above_hull_meV_per_atom": 80, "band_gap_eV": 1.93, "magnetic_order": "none"}, "notes_on_the_results": {"notes": ["The gap with spin–orbit coupling is HSE06's, less the 0.01 eV that the coupling takes from the gap in r²SCAN on this structure.", "The remaining notes are on the crystal's structure and ground state.", "The crystal lies 80 meV per atom above another structure of this formula, a measured one (COD 1540209) in space group Pnma."]}, "run_times": {"this_property": ["HSE06 single point with band energies (9 atoms, 96 k-points, bands at 2 k-points): 12 s on 16 vCPUs (AMD EPYC).", "r²SCAN+SOC single point with band energies (9 atoms, 96 k-points, with a search for the band edges over many further k-points): 7 s on 16 vCPUs (AMD EPYC).", "Together these used 5.1 vCPU-minutes.", "Of these, the runs added for a study of the band edges with spin–orbit coupling (methods run: r²SCAN+SOC) used 1.9 vCPU-minutes.", "A calculation may also rest on runs that weren't added for it."]}}